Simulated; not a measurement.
{"formula": "KAlSiS4", "space_group": "I-4", "property": "phonon spectrum", "method": {"name": "harmonic phonons by finite displacements in r²SCAN+rVV10", "program": "The DFT code for the forces and phonopy 4.13 for the interpolation, with our own scripts for the force constants and sums", "known_error": "In our tests of r²SCAN on insulators without moments, the highest optical frequency at Γ, without any longitudinal shift, was typically 1.3% from the measured one (91 crystals) and the entropy at 298 K 1.2% (62), with nine in ten within about 6 and 4%, but one soft polar mode was 30% too low."}, "notes": ["The force constants are from frozen waves at 10 distinct wavevectors, on a superlattice that is at least 16 Å across.", "The LO–TO splitting is from Born charges and ε∞ found by perturbation theory with r²SCAN.", "The optical frequencies at Γ are without the shift of the longitudinal modes.", "The sums over the modes are given whether or not the crystal survives to each temperature, and leave out anharmonicity and thermal expansion.", "An instability between the calculated wavevectors could be missed, as could a weak one to a uniform strain.", "The Debye temperature is that of a Debye spectrum with the same mean frequency, and can lie far from the usual one, which rests on the sound waves.", "The dispersion's lines are in the reciprocal axes of the conventional cell, and run from Γ up to the wave that doubles the primitive cell. A point with * is interpolated, which is least sure for the lowest branches, and can make a real mode imaginary. At ζ = 0 the longitudinal modes have their shift for that direction.", "Wavevectors q are in the reciprocal axes of the conventional cell.", "The remaining notes are on the crystal's structure and ground state.", "The gap in r²SCAN+rVV10 is typically 20 to 30% too narrow, by our tests."], "caution": "The crystal's structure or ground state is in some doubt; see the notes after the results.", "structure": {"cell": {"a": 6.522, "c": 8.387}, "sites": [["K", "2a", 0, 0, 0], ["Al", "2b", 0, 0, 0.5], ["Si", "2c", 0, 0.5, 0.25], ["S", "8g", 0.1585, 0.2491, 0.3595]], "relaxed_in": "r²SCAN+rVV10", "starting_structure": "a calculated one from the Alexandria database"}, "values": {"has_imaginary_modes": false, "highest_frequency_cm-1": 572, "optical_frequencies_at_gamma_cm-1": [70, 70, 101, 147, 178, 178, 206, 251, 251, 256, 260, 414, 423, 440, 450, 450, 518, 518], "highest_longitudinal_frequency_at_gamma_cm-1": 572, "frequencies_at_zone_boundary_cm-1": {"q = (0, 0, 1)": [21, 21, 72, 127, 127, 133, 147, 157, 157, 205, 212, 237, 237, 332, 335, 460, 460, 473, 479, 536, 536], "q = (1/2, 0, 1/2)": [43, 50, 81, 99, 101, 130, 140, 165, 173, 195, 219, 236, 257, 306, 380, 424, 450, 458, 489, 529, 551], "q = (1/2, 1/2, 0)": [64, 66, 78, 79, 106, 126, 146, 148, 187, 195, 222, 241, 247, 345, 347, 427, 445, 451, 498, 524, 562]}, "dispersion_cm-1": {"(ζ, 0, 0)": {"ζ = 0": [0, 0, 0, 70, 73, 101, 147, 178, 180, 206, 251, 256, 260, 262, 414, 423, 440, 450, 470, 518, 572], "ζ = 1/4*": [24, 32, 62, 76, 84, 114, 141, 162, 176, 204, 237, 251, 260, 284, 403, 418, 442, 454, 478, 521, 569], "ζ = 1/2": [49, 61, 84, 95, 99, 119, 135, 166, 172, 193, 220, 243, 252, 313, 372, 428, 452, 457, 486, 527, 560], "ζ = 3/4*": [44, 52, 81, 104, 118, 125, 137, 160, 176, 209, 213, 227, 243, 329, 345, 446, 459, 469, 482, 533, 545], "ζ = 1": [21, 21, 72, 127, 127, 133, 147, 157, 157, 205, 212, 237, 237, 332, 335, 460, 460, 473, 479, 536, 536]}, "(ζ, ζ, 0)": {"ζ = 0": [0, 0, 0, 70, 73, 101, 147, 178, 180, 206, 251, 256, 260, 262, 414, 423, 440, 450, 470, 518, 572], "ζ = 1/8*": [17, 29, 41, 75, 79, 106, 144, 168, 177, 206, 243, 252, 261, 276, 413, 416, 440, 452, 476, 519, 571], "ζ = 1/4": [41, 53, 59, 84, 103, 118, 135, 157, 170, 206, 233, 246, 259, 298, 392, 420, 441, 453, 486, 522, 567], "ζ = 3/8*": [60, 65, 68, 85, 108, 124, 137, 157, 172, 202, 224, 243, 252, 322, 369, 425, 443, 452, 494, 524, 564], "ζ = 1/2": [64, 66, 78, 79, 106, 126, 146, 148, 187, 195, 222, 241, 247, 345, 347, 427, 445, 451, 498, 524, 562]}, "(0, 0, ζ)": {"ζ = 0": [0, 0, 0, 70, 70, 106, 147, 178, 178, 224, 251, 251, 256, 265, 418, 423, 450, 450, 491, 518, 518], "ζ = 1/4*": [14, 14, 40, 77, 77, 102, 148, 176, 176, 218, 249, 249, 256, 271, 400, 439, 452, 452, 490, 520, 520], "ζ = 1/2": [22, 22, 77, 91, 96, 96, 150, 171, 171, 209, 243, 244, 244, 289, 378, 454, 456, 456, 488, 526, 526], "ζ = 3/4*": [22, 22, 77, 114, 116, 116, 151, 163, 163, 204, 225, 239, 239, 311, 356, 459, 459, 466, 483, 533, 533], "ζ = 1": [21, 21, 72, 127, 127, 133, 147, 157, 157, 205, 212, 237, 237, 332, 335, 460, 460, 473, 479, 536, 536]}}, "density_of_states": {"bin_width_cm-1": 40, "percent_of_modes": [2, 11, 12, 12, 8, 11, 7, 3, 3, 3, 4, 10, 5, 8, 1]}, "mean_frequency_cm-1": 261, "mean_frequency_by_element_cm-1": {"K": 129, "Al": 330, "Si": 383, "S": 245}, "debye_temperature_of_the_mean_frequency_K": 500, "widest_gap_cm-1": 20, "branch_groups": [{"branches": 19, "range_cm-1": [0, 498], "kinetic_energy_percent": {"S": 60, "K": 16, "Al": 16}}, {"branches": 2, "range_cm-1": [518, 572], "kinetic_energy_percent": {"Si": 64, "S": 34}}], "zero_point_energy_meV_per_atom": 48.5, "vibrational_free_energy_meV_per_atom": {"50 K": 48, "100 K": 45, "200 K": 29, "298 K": 5, "600 K": -108, "1000 K": -315}, "vibrational_entropy_J_per_K_mol_atoms": {"50 K": 3.3, "100 K": 9.2, "200 K": 19.5, "298 K": 27.5, "600 K": 43.4, "1000 K": 55.8}, "isochoric_heat_capacity_J_per_K_mol_atoms": {"50 K": 5.7, "100 K": 11.5, "200 K": 18.2, "298 K": 21.2, "600 K": 23.9, "1000 K": 24.5}, "isochoric_specific_heat_at_298_K_J_per_g_K": 0.668, "mean_on_site_force_constant_N_per_m": {"K": 48, "Al": 208, "Si": 293, "S": 158}, "rms_displacement_along_one_axis_at_298_K_Å": {"K": 0.167, "Al": 0.118, "Si": 0.119, "S": 0.147}, "rms_displacement_along_one_axis_at_0_K_Å": {"K": 0.067, "Al": 0.054, "Si": 0.052, "S": 0.061}, "rms_displacement_by_axis_at_298_K_Å": {"K": {"c": 0.2, "perpendicular to c": 0.147}, "Al": {"c": 0.129, "perpendicular to c": 0.111}, "Si": {"c": 0.128, "perpendicular to c": 0.114}, "S": {"c": 0.176, "perpendicular to c": 0.13}}}, "ground_state": {"method": "r²SCAN+rVV10", "program": "dft", "energy_above_hull_meV_per_atom": 108, "magnetic_order": "none"}, "notes_on_the_results": {"notes": ["The zone's boundary is listed only where a wave doubles the cell. The softest mode there has 73% of its kinetic energy on S and 20% on K.", "The remaining notes are on the crystal's structure and ground state.", "The crystal lies 108 meV per atom above another structure of this formula, one from our own calculations in space group P4/nbm."]}, "run_times": {"this_property": ["r²SCAN+rVV10 single point, 51 runs: from 7 s (7 atoms, 4×4×4 k-mesh) to 31 s (14 atoms, 32 k-points) on 4 vCPUs, summing to 15 min.", "r²SCAN+rVV10 single point, 66 runs (28 atoms, 16 k-points): 8 to 23 s each on 16 vCPUs, summing to 13 min.", "r²SCAN DFPT permittivity and Born charges with their ground state (7 atoms, 4×4×4 k-mesh, further k-points of its own for the field's response): 10 s on 4 vCPUs (AMD EPYC).", "phonopy, phonon spectrum and thermal properties from given force constants (7 atoms): 3 s on 4 vCPUs (AMD EPYC).", "phonopy, phonon density of states from given force constants (7 atoms): 2 s on 4 vCPUs (AMD EPYC).", "phonopy, phonon dispersion from given force constants (7 atoms): 2 s on 4 vCPUs (AMD EPYC).", "Together these used 4.3 vCPU-hours."]}}